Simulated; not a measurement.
{"formula": "CrU2N3", "space_group": "Immm", "property": "Bader charges", "method": {"name": "r²SCAN, with Bader's analysis of the density", "program": "our DFT code", "known_error": "In our tests on over 100 crystals, our DFT code's and VASP's mean charges of an element differed by 0.01 e in the median, and by about 0.3 e at most, in perchlorates, where our DFT code's match a calculation with all the electrons."}, "notes": ["A Bader charge is not an oxidation state: in a salt it's usually smaller, and in an alloy it also counts how the atoms share the space.", "Our own script averages the atoms' charges, and gives any maximum of the density on a bond between two like atoms of a non-metal or metalloid to those atoms.", "Electrons between the atoms, as in an electride, count as an atom's unless the density has a maximum there.", "The values leave out spin–orbit coupling.", "The remaining notes are on the crystal's structure and ground state.", "A partly filled 5f shell has several states in r²SCAN, and a calculation can end in one that is up to 0.1 eV per atom above the lowest, with another gap and another ranking of the magnetic orders. In our tests, r²SCAN's volumes for metals with moments on uranium ran from 4% too small to 7% too large. In our tests against measurement, r²SCAN bound U₂N₃ too strongly, by 0.12 to 0.15 eV per atom, though it had UN's formation energy right.", "DFT can miss strong correlation in the 5f bands of uranium, so the real states at the Fermi level may be quite different.", "r²SCAN can give a metal moments that are too large, or that the real one lacks, and can choose the wrong order.", "r²SCAN puts the magnetic metals Cr, Fe and Co too low in energy beside many of their compounds, so this crystal's energy above the hull may be too high."], "caution": "The crystal's structure or ground state is in some doubt; see the notes after the results.", "structure": {"cell": {"a": 3.329, "b": 3.798, "c": 12.313}, "sites": [["Cr", "2a", 0, 0, 0], ["U", "4i", 0, 0, 0.3536], ["N", "2d", 0.5, 0, 0.5], ["N", "4i", 0, 0, 0.168]], "relaxed_in": "r²SCAN", "starting_structure": "a calculated one from the Materials Project"}, "values": {"mean_charges_e": {"Cr": 0.95, "U": 1.99, "N": -1.65}, "mean_basin_volumes_Å3": {"Cr": 10.9, "U": 16.9, "N": 11.1}}, "ground_state": {"method": "r²SCAN", "program": "our DFT code", "energy_above_hull_meV_per_atom": 27, "magnetic_order": "antiferromagnetic", "kind_of_order_is_decided_in_this_method": false}, "notes_on_the_results": {"notes": ["The remaining notes are on the crystal's structure and ground state.", "The ground state's moments on uranium are the spins alone, without the orbital moments that spin–orbit coupling brings. The real moments on uranium, and their order, may be quite different, and in many such metals they vanish.", "The magnetic order is undecided, since the lowest states are too close to rank with confidence.", "In its magnetic order, a distortion strains the crystal by up to 0.6% and shifts atoms by up to 0.05 Å, which is averaged out in the structure that is given."]}, "run_times": {"this_property": ["Our DFT code, r²SCAN single point with Bader charges (12 atoms, 800 k-points, spin-polarised): 68 s on 16 vCPUs (AMD EPYC)."]}}